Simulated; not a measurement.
{"formula": "Ca2Ir4Ga3Sn", "space_group": "P-4m2", "property": "optical response and colour of a metal", "method": {"name": "r²SCAN", "program": "dft", "known_error": "In our tests on 21 metals, its reflectance near 633 nm missed the measured one by 4 percentage points in the median, but by 19 to 28 in copper, TiN and AuAl₂, and in an earlier test by 38 in VN."}, "notes": ["The spectrum is that of independent particles, without local fields or spin–orbit coupling. The free electrons' damping isn't calculated, but taken as 0.1 eV. The transitions between bands are smeared by 0.1 eV, and their lifetimes, which would smooth peaks and dips, are left out.", "A reflectance is a flat surface's at normal incidence, and the colour is that of its mirror reflection in daylight. They and ε are means over polarisations. The film is free-standing and has that mean ε, and the sunlight is AM1.5G. The sphere is far smaller than the wavelength, and a value for a range is a mean over photon energy.", "The lowest plasmon is taken as the first energy at which ε₁ rises through zero with an ε₂ under 2, or under 5 if that zero is sharp. The strongest peak of energy loss can lie far higher. Over 8 eV ε₁ often grazes zero, so the plasmon can be many eV wide, and another zero could have counted. Its energy hasn't been tested against measurement."], "structure": {"cell": {"a": 4.306, "c": 10.258}, "sites": [["Ca", "2g", 0, 0.5, 0.2268], ["Ir", "1a", 0, 0, 0], ["Ir", "1b", 0.5, 0.5, 0], ["Ir", "2g", 0, 0.5, 0.6381], ["Ga", "1c", 0.5, 0.5, 0.5], ["Ga", "2g", 0, 0.5, 0.8795], ["Sn", "1d", 0, 0, 0.5]], "relaxed_in": "r²SCAN", "starting_structure": "a calculated one from the Alexandria database"}, "values": {"unscreened_plasma_energy_of_free_electrons_eV": 4.14, "least_unscreened_plasma_energy_over_polarisations_eV": 2.9, "polarisation_of_plasmon_and_onset": "across c", "lowest_plasmon_eV": 13.43, "interband_onset_eV": null, "reflectance_percent": {"450 nm": 56, "550 nm": 62, "633 nm": 61, "650 nm": 60}, "permittivity_at_633_nm": {"ε1": -4.0, "ε2": 25}, "interband_ε2": {"0.5 eV": 54, "0.75 eV": 37, "1 eV": 31, "1.25 eV": 24, "1.5 eV": 28, "2 eV": 24, "3 eV": 9.8, "5 eV": 5.2}, "plasmonic_quality_−ε1/ε2_at_633_nm": 0.16, "colour_CIELAB": {"L*": 82, "a*": -2, "b*": 4, "C*": 4}, "sunlight_absorbed_by_an_opaque_piece_percent": 39, "daylight_through_a_10_nm_film_percent": 22, "width_of_hyperbolic_range_eV": 0.0, "absorption_of_a_small_sphere_in_water_um2_per_um3": {"400 to 700 nm": 18, "700 to 1350 nm": 5.3}, "mean_interband_ε2_from_800_to_2500_nm": 33}, "ground_state": {"method": "r²SCAN", "program": "dft", "energy_above_hull_meV_per_atom": 28, "magnetic_order": "none"}, "notes_on_the_results": {"notes": ["The free electrons' plasma energy is 4.14 eV (4.6 across c and 2.9 along c). The plasmon is given for light polarised across c, where the crystal conducts best. That polarisation's ε₁ first rises through zero at 1.25 eV, but with an ε₂ of 18 that is too damped to count as a plasmon. The lowest zero that is sharp, or has little loss, is the plasmon at 13.43 eV.", "Up to 8 eV, the mean ε₂ of the transitions between bands has a local peak of 5.9 at 7.1 eV. For light polarised across c, the ε₂ of the transitions between bands is already over 1 at 0.3 eV, the lowest energy that is looked at, so no onset is given. A clear window, in which it stays under 1 just above the plasmon, is looked for only where the plasmon lies under 5 eV.", "At 633 nm, depending on the polarisation, it reflects 60% across c and 63% along c, a contrast of 3 points.", "The absorption of a small sphere of it in water has no strong, clear peak between 0.5 and 5 eV, but rises to 72 μm² per μm³ by 5 eV. The sphere's plasmon needs ε₁ near −3.5 and a small ε₂.", "From 6.41 eV to 7.22 eV, ε₁ is negative for one polarisation and positive for another, and that is the widest of several such stretches. But to count as hyperbolic it has to be larger in size than ε₂ in both, and no such range is 0.05 eV wide. Within that stretch it comes nearest at 6.60 eV, where ε is 1.0 + 5.0i across c and −1.0 + 5.0i along c."]}, "run_times": {"this_property": ["r²SCAN single point with independent-particle optics (10 atoms, 294 k-points, 147-point k-mesh for the optics, 160 bands, k·p interpolation between the k-points): 1.9 min on 4 vCPUs (AMD EPYC)."]}}